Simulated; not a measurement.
{"formula": "BaLa2ZnO5", "space_group": "I4/mcm", "property": "relaxed structure and ground state", "method": {"name": "r²SCANh", "program": "dft", "in_general": "The crystal is relaxed with density functional theory in a plane-wave PAW code, using r²SCANh, a hybrid of r²SCAN with a tenth of exact exchange, with spin. DFT starts from a learned potential's guess (PET-MAD or PET-OMat) where that lies near the starting structure, and from the starting structure too where the guess goes far. A few collinear magnetic orders are tried wherever a moment survives, and the relaxation keeps the starting symmetry unless such an order lowers it. All this is at 0 K, for perfectly ordered crystals, without zero-point energy, spin–orbit coupling, a Hubbard U or long-range dispersion forces. Here r²SCAN relaxes each crystal first and searches its magnetic orders. r²SCANh then relaxes it again on a coarser k-mesh, and its energy is corrected to the usual mesh by the change that r²SCAN shows between the two. That leaves an error of about 2 meV per atom in an insulator, and up to 20 in a metal. Where both functionals give a crystal no moments and a gap of over 0.15 eV, and r²SCAN shows that the coarser mesh displaces its structure, that is corrected in the same way."}, "values": {"volume_Å3_per_atom": 15.28, "density_g_per_cm3": 6.77, "formation_energy_eV_per_atom": -3.09, "band_gap_eV": 4.45, "least_direct_gap_eV": 4.76, "magnetic_order": "none"}, "structure": {"cell": {"a": 6.895, "c": 11.568}, "sites": [["Ba", "4a", 0, 0, 0.25], ["La", "8h", 0.1747, 0.6747, 0], ["Zn", "4b", 0, 0.5, 0.25], ["O", "4c", 0, 0, 0], ["O", "16l", 0.145, 0.645, 0.3662]], "relaxed_in": "r²SCANh", "starting_structure": "a measured one from the Crystallography Open Database", "before_relaxation": {"space_group": "I4/mcm", "cell": {"a": 6.91, "c": 11.598}, "sites": [["Ba", "4a", 0, 0, 0.25], ["La", "8h", 0.1737, 0.6737, 0], ["Zn", "4b", 0, 0.5, 0.25], ["O", "4c", 0, 0, 0], ["O", "16l", 0.1452, 0.6452, 0.3643]]}}, "measured": ["Measured at an unlisted temperature: a = 6.910 Å and c = 11.598 Å (Kaduk et al., Journal of Research of the National Institute of Standards and Technology, 1999; COD 6000290). The relaxed volume is 0.7% smaller. In the measured cell, the relaxed fractional coordinates put every atom within 0.03 Å of its measured place."], "notes_on_the_results": {"notes": ["Relaxed BaLa₂ZnO₅: space group I4/mcm, 18 atoms in the primitive cell, 15.28 Å³ per atom, 6.77 g/cm³", "Neighbours: Ba has 10 O (2 at 2.89 and 8 at 2.97 Å). La has 8 O (2 at 2.34, 2 at 2.55 and 4 at 2.70 Å). Zn has 4 O at 1.95 Å [ZnO₄ tetrahedron, angles 93 to 118°]. O1 has 4 La at 2.55 Å and 2 Ba at 2.89 Å. O2 has 1 Zn at 1.95 Å, 3 La (1 at 2.34 and 2 at 2.70 Å) and 2 Ba at 2.97 Å. The shortest La–Zn distance is 3.36 Å, La–La 3.41 Å, Ba–Zn 3.45 Å and Ba–La 3.85 Å.", "Formation energy: −3.090 eV per atom, from bcc Ba (space group Im-3m), double hcp La (space group P6_3/mmc), hcp Zn (space group P6_3/mmc) and O₂ molecules.", "Magnetism: no moments.", "r²SCAN had relaxed the crystal to 15.35 Å³ per atom.", "Band gap (r²SCANh): 4.45 eV, indirect, from Γ to the zone-boundary point k = (0, 0, 1). The least direct gap is 4.76 eV, at the zone-boundary point k = (0, 0, 1). On this structure r²SCAN's gap is 3.59 eV, and its least direct gap is 3.89 eV. Here k is in the reciprocal axes of the conventional cell."]}, "run_times": {"this_calculation": ["r²SCAN single point, 4 runs (18 atoms): from 5 s (16 k-points) to 13 s (128 k-points) on 4 vCPUs, summing to 40 s.", "r²SCAN relaxation (18 atoms, 32 k-points, 5 steps): 13 s on 4 vCPUs (Intel Xeon).", "r²SCANh relaxation (18 atoms, 16 k-points, 5 steps): 22 s on 16 vCPUs (AMD EPYC).", "r²SCAN single point with band energies, 3 runs (18 atoms, 32 k-points): from 6 s (bands at 5 k-points) to 15 s (bands at 42 k-points) on 4 vCPUs (Intel Xeon), summing to 29 s.", "r²SCANh single point with band energies (18 atoms, 3×3×3 k-mesh, bands at 2 k-points): 16 s on 16 vCPUs (AMD EPYC).", "Together these used 16 vCPU-minutes."]}}